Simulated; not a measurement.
{"formula": "Cr2NiPt9", "space_group": "P4/mmm", "property": "magnetocrystalline anisotropy and orbital moments", "method": {"name": "r²SCAN with spin–orbit coupling, in the projected form, by second variation, summed by tetrahedra", "program": "dft", "known_error": "On 20 ferromagnetic metals in our tests, given their measured structures and orders, it had the measured easy direction for 16 and the anisotropy constant within a factor of two for 10, but another order can reverse its sign. r²SCAN has no unique form for spins that can tilt. On 60 random magnets with small cells, in the DFT code but with smearing, older PAW data and coarser k-meshes, the spin–orbit part in its multicollinear form, which we trust less, differed from the projected form's by a median of 21%, and had the other sign for 6. In the projected form, second variation came within 10% of self-consistent runs for 56 of the 58 of those that had both."}, "notes": ["With so heavy an element, second variation can be a third off a self-consistent result.", "The anisotropy is for 0 K, and includes the dipolar energy. We haven't tested the orbital moments against measurements.", "The remaining notes are on the crystal's structure and ground state.", "r²SCAN puts the magnetic metals Cr, Fe and Co too low in energy beside many of their compounds, so one that has been made can seem unstable, most of all where that element is among its competing phases.", "r²SCAN can give a metal moments that are too large, or that the real one lacks, and can choose the wrong order."], "values": {"anisotropy_constant_MJ_per_m3": 0.82, "anisotropy_energy_meV_per_magnetic_atom": 0.3, "easy_axis": "c", "direction_is_clear_of_the_k_point_error": true, "orbital_moments_μB": {"spins along c": {"Cr": 0.097, "Ni": 0.024}, "spins along a": {"Cr": 0.101, "Ni": 0.017}}}, "structure": {"cell": {"a": 3.889, "c": 11.636}, "sites": [["Cr", "2g", 0, 0, 0.3304], ["Ni", "1a", 0, 0, 0], ["Pt", "1c", 0.5, 0.5, 0], ["Pt", "2e", 0, 0.5, 0.5], ["Pt", "2h", 0.5, 0.5, 0.3319], ["Pt", "4i", 0, 0.5, 0.1642]], "relaxed_in": "r²SCAN", "starting_structure": "a calculated one from the Alexandria database"}, "ground_state": {"method": "r²SCAN", "program": "dft", "energy_above_hull_meV_per_atom": 6, "magnetic_order": "antiferromagnetic"}, "notes_on_the_results": {"notes": ["In the calculated order, spins are parallel out to 3.84 Å, and opposed in all of the Cr–Cr pairs at 3.89 Å and in all of the Ni–Ni pairs at 3.89 Å. The real crystal's pattern can be another.", "Spin–orbit coupling is added to the collinear state by second variation. In r²SCAN the spin moments within atomic spheres are Cr ±3.19, Ni ±1.05 μB. The magnetic atoms are taken to be those of Cr and Ni.", "The easy axis is c. Spins at right angles to it, along a, cost 0.299 meV per magnetic atom more, so K = 0.82 MJ/m³, to within about 0.17 from the k-points and how they are summed.", "In meV per magnetic atom, the energy along a less that along c is made of +0.266 from spin–orbit coupling in second variation with smearing, +0.023 from removing the smearing and +0.010 from the dipolar fields between the atoms (without a sample's shape). Half the change in each element's spin–orbit energy is Cr −0.030, Ni −0.106, Pt +0.287. That splits what two elements cause together equally between them, and would add up to the first part if second order were exact. Here the shares add up to +0.152, which is far from it, so they are at best a rough guide to which element causes the anisotropy.", "Orbital moments are means over a site's atoms, projected on orthogonalised (Löwdin) atomic orbitals, in second variation, and positive where parallel to the atom's spin.", "The dipolar part is summed over the spin density of the run without spin–orbit coupling. It leaves out each atom's field on itself, taking an atom to be all the points that lie nearest to it.", "In its projected form, r²SCAN sees the spin density only along the direction that is being tested, so a tilt of the spins away from that direction has no exchange field.", "By the DFT code's own check, the state without spin–orbit coupling may be unstable. No lower one was sought, and it could have another anisotropy.", "The finest k-mesh has 3,969 points. The directions' energies are summed on it by tetrahedra, which have no smearing but converge more slowly with the k-mesh. The density, the spin and orbital moments and the elements' shares have a Gaussian smearing of 0.1 eV. The PAW data and the cutoff, of 627 eV, are the defaults of the DFT code."]}, "run_times": {"this_property": ["r²SCAN single point (24 atoms, 147 k-points, spin-polarised): 42 s on 8 vCPUs (Intel Xeon).", "NumPy and SciPy, dipolar sum over the spin density: 13 s on 8 vCPUs (Intel Xeon).", "r²SCAN single point with force-theorem magnetic anisotropy, continued from the converged state, 2 runs (24 atoms, 147 k-points, spin-polarised): 8.7 min (1,176-point k-mesh for the non-self-consistent bands) and 20 min (3,969-point k-mesh for the non-self-consistent bands) on 8 vCPUs (Intel Xeon).", "Together these used 4.0 vCPU-hours."]}}